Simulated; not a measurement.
{"guest": "Al", "face": "NbSi₂(10-12)", "about": "Al in place of Nb, from the face inwards. That bears on whether it gathers at the face of a growing film of NbSi2, or is buried in it. The face was cut from the crystal with a = 4.81, c = 6.61 Å, with Si outermost.", "method": "Plane-wave PAW DFT in VASP 6.6.1, with its usual datasets at 450 eV. rev-vdW-DF2 made the structures, from the proposals of the learned potential PET-MAD. RPBE, BEEF-vdW and r²SCAN+rVV10 are single points on those, with all lengths scaled to each one's own lattice. The face is an ideal one, in a small cell with no other defect, and energies are electronic unless they say otherwise. The slab is Nb24Si52, 10.2 Å thick with its lowest 24 atoms held, in a cell of 1.02 nm² by 23.9 Å. Its k-mesh is 2×2 shifted for structures and 4×3 shifted for energies, which are extrapolated from a Gaussian smearing of 0.2 eV, and have a dipole correction. The slab's runs have no spin, and each state was tested for a magnet from one start in rev-vdW-DF2. As the clean slab relaxed, an atom moved by 0.39 Å from the ideal cut. Against rev-vdW-DF2's, lengths are +0.5% in RPBE, +0.0% in BEEF-vdW, -0.4% in r²SCAN+rVV10. The guest is counted from solid Al, and the atom that it replaces from solid Nb, which needn't be in equilibrium with this compound.", "search": "One Nb atom was replaced in each of 4 of its planes. At each site, PET-MAD relaxed 32 starts up to 1.5 Å off the site, and DFT the lowest one or two that stayed within 2.4 Å of it and left the other atoms on theirs. Any structure in which whole planes of the film had slid was set aside, even if lower, since these values are for the unfaulted film. The guest may be lower between the atoms, on top of the face, or where a neighbour has filled the site, none of which is sought here, and nor is any barrier.", "known_errors": ["Our check against measurements, mostly quoted ones, had only lone atoms in pure metals, with no halogen and only two on a lattice site. It added the interstitials' zero-point energies. For the deepest H's energy against the enthalpy of solution in the bulk, in 14 cases (H), rev-vdW-DF2 was off by a mean 0.11 eV (24% of their mean size), and by 21% in the changes between them, which met our mark. The first figure is 42% in RPBE, 52% in BEEF-vdW and 23% in r²SCAN+rVV10. For the face's state against the deepest, beside the enthalpy of segregation, in 15 cases (C, S, Si and H), rev-vdW-DF2 was off by a mean 0.29 eV (23% of their mean size), and by 56% in the changes between them, which missed our mark. The first figure is 25% in RPBE, 25% in BEEF-vdW and 30% in r²SCAN+rVV10. Those on a lattice site were off by 0.70 eV (50%) and 0.75 eV (79%), against measurements that we had marked beforehand as weak.", "In random samples, the differences between a case's states and tops moved by a mean 0.01 eV (1% of their mean size) and at most 0.10 eV, in 174 cases, with two more k-points each way in rev-vdW-DF2. Lone atoms' formation energies then moved by a mean 0.01 eV (1% of their mean size) and at most 0.14 eV, in 171 cases. The Bader charges' grid wasn't tested.", "Our DFT code, a second code with its own datasets, differed on the energies between states and tops by a mean 0.02 eV (1% of their mean size) and at most 0.14 eV, in 122 cases, and in r²SCAN+rVV10 by a mean 0.02 eV (1% of their mean size) and at most 0.15 eV, in 122 cases. It didn't repeat the formation energies.", "On lattice sites, a larger slab moved those differences in rev-vdW-DF2 by a mean 0.11 eV (13% of their mean size) and at most 0.53 eV, in 18 cases, and the formation energies by a mean 0.09 eV (5% of their mean size) and at most 0.59 eV, in 20 cases.", "Between the atoms, a larger slab moved those differences in rev-vdW-DF2 by a mean 0.08 eV (4% of their mean size) and at most 0.37 eV, in 9 cases, and the formation energies by a mean 0.05 eV (4% of their mean size) and at most 0.20 eV, in 9 cases.", "With three times the starts, on the same potential, 1 of 119 states and 1 of 15 tops were new or over 0.05 eV lower."], "sites": [{"site_under_the_outermost_atoms_Å": 0.7, "the_guest_lies": "in the site", "formation_energy_eV": {"rev-vdW-DF2": 1.4, "RPBE": 1.46, "BEEF-vdW": 1.42, "r²SCAN+rVV10": 1.54, "range": "0.14 eV, 10% of their mean size", "signs": "agree"}, "energy_over_that_at_4.1_Å_eV": {"rev-vdW-DF2": -1.64, "RPBE": -1.55, "BEEF-vdW": -1.66, "r²SCAN+rVV10": -1.76, "range": "0.21 eV, 13% of their mean size", "signs": "agree"}, "in_rev-vdW-DF2": {"move_off_the_site_Å": 0.19, "height_over_the_clean_face's_outermost_atoms_Å": -0.65, "nearest_neighbours_Å": {"Si": [2.61, 2.63, 2.66, 2.73, 2.89, 2.98, 3.1], "Nb": [3.09]}, "bader_charge_e": 1.15, "largest_move_of_a_film_atom_Å": 0.93, "it_and_its_neighbours_Å": "Al 0.00 0.00 -0.65; Si -1.08 -0.71 -2.91; Si 1.32 -1.83 -2.01; Si 2.46 -0.81 -0.04; Si -2.32 1.18 -1.46; Si -0.02 2.28 -2.42; Si 1.22 2.70 -0.34; Nb -1.08 -2.84 -1.20; Si 2.70 1.24 -1.55"}}, {"site_under_the_outermost_atoms_Å": 1.2, "the_guest_lies": "in the site", "formation_energy_eV": {"rev-vdW-DF2": 1.44, "RPBE": 1.57, "BEEF-vdW": 1.54, "r²SCAN+rVV10": 1.71, "range": "0.27 eV, 17% of their mean size", "signs": "agree"}, "energy_over_that_at_4.1_Å_eV": {"rev-vdW-DF2": -1.59, "RPBE": -1.44, "BEEF-vdW": -1.55, "r²SCAN+rVV10": -1.59, "range": "0.15 eV, 10% of their mean size", "signs": "agree"}, "in_rev-vdW-DF2": {"move_off_the_site_Å": 0.14, "height_over_the_clean_face's_outermost_atoms_Å": -1.06, "nearest_neighbours_Å": {"Si": [2.65, 2.71, 2.72, 2.73, 2.76, 2.82, 2.92], "Nb": [3.1]}, "bader_charge_e": 1.17, "largest_move_of_a_film_atom_Å": 0.62, "it_and_its_neighbours_Å": "Al 0.00 0.00 -1.06; Si 1.15 -0.95 -3.26; Si -2.36 -1.12 -0.35; Si 2.42 0.94 -1.90; Si -1.25 -2.02 -2.42; Si -2.45 0.95 -1.93; Si -1.25 2.23 0.13; Si -0.07 2.23 -2.94; Nb 1.15 2.86 -0.75"}}, {"site_under_the_outermost_atoms_Å": 3.3, "the_guest_lies": "in the site", "formation_energy_eV": {"rev-vdW-DF2": 2.62, "RPBE": 2.6, "BEEF-vdW": 2.65, "r²SCAN+rVV10": 2.83, "range": "0.23 eV, 9% of their mean size", "signs": "agree"}, "energy_over_that_at_4.1_Å_eV": {"rev-vdW-DF2": -0.42, "RPBE": -0.41, "BEEF-vdW": -0.44, "r²SCAN+rVV10": -0.47, "range": "0.06 eV, 14% of their mean size", "signs": "agree"}, "in_rev-vdW-DF2": {"move_off_the_site_Å": 0.08, "height_over_the_clean_face's_outermost_atoms_Å": -3.34, "nearest_neighbours_Å": {"Si": [2.58, 2.59, 2.6, 2.71, 2.74, 2.75, 2.84, 2.89, 2.92, 2.96], "Nb": [3.13]}, "bader_charge_e": 1.53, "largest_move_of_a_film_atom_Å": 0.13, "it_and_its_neighbours_Å": "Al 0.00 0.00 -3.34; Si -1.15 -0.78 -5.50; Si 1.25 -1.90 -4.57; Si 0.08 0.37 -0.77; Si 0.04 2.49 -2.28; Si -2.34 1.19 -4.12; Si 0.02 2.20 -4.99; Si 2.45 -1.07 -2.39; Si 0.03 -2.09 -1.33; Si -2.52 -1.11 -2.37; Si 2.58 1.20 -4.15; Nb -1.13 -2.89 -3.72"}}, {"site_under_the_outermost_atoms_Å": 4.1, "the_guest_lies": "in the site", "formation_energy_eV": {"rev-vdW-DF2": 3.04, "RPBE": 3.01, "BEEF-vdW": 3.09, "r²SCAN+rVV10": 3.3, "range": "0.29 eV, 9% of their mean size", "signs": "agree"}, "in_rev-vdW-DF2": {"move_off_the_site_Å": 0.13, "height_over_the_clean_face's_outermost_atoms_Å": -4.06, "nearest_neighbours_Å": {"Si": [2.63, 2.63, 2.69, 2.71, 2.73, 2.82, 2.83, 2.87, 2.88, 3.03], "Nb": [3.0]}, "bader_charge_e": 1.49, "largest_move_of_a_film_atom_Å": 0.14, "it_and_its_neighbours_Å": "Al 0.00 0.00 -4.06; Si 1.08 2.07 -2.85; Si -0.12 -2.45 -5.01; Si -1.31 0.92 -1.91; Si -0.07 -0.28 -6.76; Si 2.29 1.15 -5.01; Si 2.45 -1.11 -3.22; Si -0.07 2.19 -5.86; Si -2.54 -1.07 -3.27; Si -0.08 -2.22 -2.23; Nb 1.08 -0.15 -1.27; Si -2.62 1.20 -5.02"}}], "run_times": ["rev-vdW-DF2 single points on a crystal at several volumes in VASP, 3 runs (1 to 9 atoms): 364 to 774 s each on 16 vCPUs (AMD EPYC).", "RPBE single points on a crystal at several volumes in VASP, 3 runs (1 to 9 atoms): 19 to 153 s each on 16 vCPUs (AMD EPYC, Intel Xeon).", "BEEF-vdW single points on a crystal at several volumes in VASP, 3 runs (1 to 9 atoms): 347 to 795 s each on 16 vCPUs (AMD EPYC).", "r²SCAN+rVV10 single points on a crystal at several volumes in VASP, 3 runs (1 to 9 atoms): 96 to 637 s each on 16 vCPUs (AMD EPYC).", "a search with the learned potential PET-MAD, 5 runs (76 atoms): 61 to 102 s each on 16 vCPUs (AMD EPYC).", "rev-vdW-DF2 relaxation of a slab in VASP, with the learned potential PET-MAD choosing the steps, 7 runs (76 atoms): 669 to 1,632 s each on 16 vCPUs (AMD EPYC, Intel Xeon).", "rev-vdW-DF2 single point on a slab in VASP, with Bader's charges by critic2, 5 runs (76 atoms): 462 to 846 s each on 16 vCPUs (AMD EPYC, Intel Xeon).", "RPBE, BEEF-vdW and r²SCAN+rVV10 single points on a slab in VASP, 5 runs (76 atoms): 2,639 to 5,394 s each on 16 vCPUs (AMD EPYC, Intel Xeon).", "rev-vdW-DF2 test for spin in VASP, 5 runs (76 atoms): 751 to 1,075 s each on 16 vCPUs (AMD EPYC)."]}